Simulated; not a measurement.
{"formula": "ThOS", "space_group": "P4/nmm", "property": "relaxed structure and ground state", "method": {"name": "vdW-DF2", "program": "VASP 6.6.1", "in_general": "The crystal is relaxed with density functional theory in VASP, a plane-wave PAW code, using vdW-DF2, a nonlocal van der Waals functional, with spin. DFT starts from a learned potential's guess (PET-MAD or PET-OMat) where that lies near the starting structure, and from the starting structure too where the guess goes far. A few collinear magnetic orders are tried wherever a moment survives, and the relaxation keeps the starting symmetry unless such an order lowers it. All this is at 0 K, for perfectly ordered crystals, without zero-point energy, spin–orbit coupling or a Hubbard U. VASP gives the energies, forces and stresses, and our own optimiser moves the atoms and the cell, with the stress corrected for the finite cutoff."}, "notes": ["Thorium has no stable isotope, so this crystal is radioactive."], "structure": {"origin_choice": 2, "cell": {"a": 4.066, "c": 6.962}, "sites": [["Th", "2c", 0.25, 0.25, 0.1993], ["O", "2a", 0.75, 0.25, 0], ["S", "2c", 0.25, 0.25, 0.6385]], "relaxed_in": "vdW-DF2", "starting_structure": "a measured one from the Crystallography Open Database", "before_relaxation": {"space_group": "P4/nmm", "origin_choice": 2, "cell": {"a": 3.958, "c": 6.747}, "sites": [["Th", "2c", 0.25, 0.25, 0.2008], ["O", "2a", 0.75, 0.25, 0], ["S", "2c", 0.25, 0.25, 0.6383]]}}, "values": {"volume_Å3_per_atom": 19.18, "density_g_per_cm3": 8.08, "formation_energy_eV_per_atom": -3.332, "band_gap_eV": 1.49, "least_direct_gap_eV": 1.49, "magnetic_order": "none"}, "measured": ["Measured at 100 K: a = 3.958 Å and c = 6.747 Å (Koscielski et al., Inorganic Chemistry, 2012; COD 4329799). The relaxed volume is 8.9% larger. In the measured cell, the relaxed fractional coordinates put every atom within 0.01 Å of its measured place."], "notes_on_the_results": {"notes": ["Relaxed ThOS: space group P4/nmm, 6 atoms in the primitive cell, 19.18 Å³ per atom, 8.08 g/cm³", "Neighbours: Th has 4 O at 2.46 Å and 5 S (1 at 3.06 and 4 at 3.09 Å) [1 more S at 3.90 Å]. O has 4 Th at 2.46 Å. S has 5 Th (1 at 3.06 and 4 at 3.09 Å). The shortest Th–Th distance is 4.00 Å.", "Formation energy: −3.332 eV per atom, from fcc Th (space group Fm-3m), O₂ molecules and orthorhombic S₈ (space group Fddd).", "Magnetism: no moments survive from a start with parallel spins.", "Band gap (vdW-DF2): 1.49 eV, direct, at Γ."]}, "run_times": {"this_calculation": ["VASP, vdW-DF2 single point, 2 runs (6 atoms): 33 s (75 k-points, spin-polarised, light settings) and 45 s (192 k-points) on 16 vCPUs.", "The learned potential PET-OMat, finite-difference Hessian to precondition DFT's relaxation (6 atoms): 7 s on 4 vCPUs (Intel Xeon).", "VASP, vdW-DF2 relaxation (6 atoms, 75 k-points, 5 steps): 90 s on 16 vCPUs (AMD EPYC).", "VASP, vdW-DF2 single point with band energies (6 atoms, 72 k-points, bands at 66 k-points): 44 s on 16 vCPUs (AMD EPYC).", "Together these used 57 vCPU-minutes."]}}